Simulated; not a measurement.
{"formula": "BaRhIrO6", "space_group": "P312", "property": "surface energy and work function", "of": {"face": "(1 0 -1 0)", "terminations": ["half a plane of BaO2, with Rh at 1.54 Å beneath it as cut", "half a plane of BaO2, with Ir at 1.51 Å beneath it as cut"]}, "method": {"name": "r²SCAN on a slab", "program": "dft", "known_error": "In our r²SCAN tests, work functions were 0.2 eV too low on average and up to 0.7 (37 faces of 16 crystals), and five elements' mean surface energies within 21% of measurement; compounds' are untested."}, "notes": ["The surface stress is rough: in our test on one face of a metal, it went from 0.8 to 1.9 N/m with the mesh and the thickness.", "The cut leaves half of one plane on each side, and a face that ends in a whole plane can have very different values.", "The cut breaks 6.8 Ba–O (2.69 Å), 3.4 Ir–O (1.93 Å) and 3.4 Rh–O (1.96 Å) bonds per nm², for the two new faces together.", "The slab's two sides differ, so its energy and stress are their means, and any pair of numbers is in the order of the terminations.", "The slab is bare and stoichiometric. A learned potential (PET-OMat) chose its cut and starting positions, from which r²SCAN relaxed it, with its middle held. A reconstruction may have been missed, and no other thickness was tried.", "The values leave out spin–orbit coupling."], "values": {"mean_surface_energy_J_per_m2": 1.11, "work_function_eV": [4.62, 4.21], "mean_tensile_surface_stress_averaged_over_directions_N_per_m": 0.0, "outer_atoms_move_out_from_slab_middle_A": [{"O": -0.07, "Ba": -0.3}, {"O": 0.05, "Ba": -0.27}]}, "structure": {"cell": {"a": 5.274, "c": 5.566}, "sites": [["Ba", "1a", 0, 0, 0], ["Rh", "1d", "1/3", "2/3", 0.5], ["Ir", "1f", "2/3", "1/3", 0.5], ["O", "6l", 0.3977, 0.0048, 0.6935]], "relaxed_in": "r²SCAN", "starting_structure": "a calculated one from the Alexandria database", "slab": {"atoms": 54, "thickness_A": 13.7, "surface_cell": {"a": 5.27, "b": 11.13, "gamma": 90.0}}}, "ground_state": {"method": "r²SCAN", "program": "dft", "energy_above_hull_meV_per_atom": 36, "magnetic_order": "none"}, "notes_on_the_results": {"notes": ["Another cut of this face gives 1.13 J/m², as the mean of its two sides.", "The remaining notes are on the crystal's structure and ground state.", "Spin–orbit coupling takes the ground state's density of states at the Fermi level from 0.31 to 0.42 per eV per atom."]}, "run_times": {"this_property": ["The learned potential PET-OMat, first guess at the structure, which DFT may not use (9 atoms): 9 s on 4 vCPUs (AMD EPYC).", "The learned potential PET-OMat, screening and relaxations of candidate slabs, 3 runs (at most 112 atoms): from 93 s (1 face) to 8.1 min (13 faces) on 16 vCPUs (AMD EPYC), summing to 12 min.", "r²SCAN relaxation in a fixed cell, 4 runs (cell with vacuum): from 53 s (27 atoms, 49 k-points, 6 steps) to 2.3 min (54 atoms, 28 k-points, 8 steps) on 16 vCPUs (AMD EPYC), summing to 6.0 min.", "r²SCAN single point, 8 runs: from 37 s (9 atoms, 1,672 k-points) to 1.9 min (54 atoms, 55 k-points, cell with vacuum) on 16 vCPUs (AMD EPYC), summing to 9.5 min.", "Together these used 7.2 vCPU-hours.", "These runs were for 4 cuts of its faces together."]}}